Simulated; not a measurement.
{"formula": "Mg2PdO4", "space_group": "Cmmm", "property": "Seebeck coefficient against doping and temperature", "of": {"carriers": "holes"}, "method": {"name": "Boltzmann equation at a constant relaxation time, on HSE06's bands with spin–orbit coupling", "program": "The DFT code and BoltzTraP2 26.3.1", "known_error": "In our only tests with gaps over 1 eV in r²SCAN, on three oxides and TiCoSb, whose gaps reach 2.2 eV, it fell short of all 14 measured coefficients, typically by a third. Our tests had bands that were fitted to HSE06's levels at fewer k-points."}, "notes": ["Each mass is that of one parabolic band with as many holes and the same conductivity or Seebeck coefficient.", "The values without an axis are for grains of all orientations side by side.", "While one sign of carrier conducts, the coefficient depends on how the relaxation time changes with energy, and not on its length. The second set of values has scattering in proportion to the density of states, which in doped crystals missed measurements by more, nearly always falling short, and sometimes had the wrong sign.", "Doping only moves the Fermi level in the static crystal's bands, which is crude at 10²¹ per cm³. Phonon drag and polarons are left out, and whether the crystal can be so doped or so heated isn't calculated.", "The remaining notes are on the crystal's structure and ground state.", "In our tests on compounds of Rh, Ir, Pd, Pt or Au with oxygen or a halogen, the gap in r²SCAN was typically 30 to 50% narrower than HSE06's, which may itself be too wide."], "values": {"net_doping_per_cm3": [1e+18, 1e+19, 1e+20, 1e+21], "seebeck_coefficient_microvolt_per_K": {"300 K": [594, 396, 208, 83], "600 K": [721, 523, 330, 176], "900 K": [812, 614, 418, 239]}, "seebeck_coefficient_with_scattering_by_density_of_states_microvolt_per_K": {"300 K": [541, 344, 158, 18], "600 K": [632, 434, 240, 67], "900 K": [700, 502, 306, 122]}, "seebeck_coefficient_by_axis_microvolt_per_K": {"a": {"300 K": [588, 391, 201, 60], "600 K": [686, 488, 294, 125], "900 K": [760, 562, 366, 185]}, "b": {"300 K": [598, 400, 211, 74], "600 K": [708, 510, 316, 151], "900 K": [787, 589, 392, 212]}, "c": {"300 K": [597, 400, 213, 126], "600 K": [778, 580, 389, 240], "900 K": [870, 672, 475, 289]}}, "conductivity_over_relaxation_time_1e18_per_ohm_m_s": {"300 K": [0.013, 0.13, 1.2, 10], "600 K": [0.01, 0.1, 1.0, 8.9], "900 K": [0.0082, 0.082, 0.81, 7.4]}, "conductivity_over_relaxation_time_by_axis_1e18_per_ohm_m_s": {"a": {"300 K": [0.016, 0.16, 1.5, 11], "600 K": [0.011, 0.11, 1.1, 8.2], "900 K": [0.0072, 0.072, 0.7, 5.7]}, "b": {"300 K": [0.013, 0.13, 1.3, 11], "600 K": [0.011, 0.11, 1.0, 8.7], "900 K": [0.0076, 0.076, 0.75, 6.5]}, "c": {"300 K": [0.009, 0.09, 0.89, 8.4], "600 K": [0.0094, 0.094, 0.94, 9.9], "900 K": [0.0097, 0.097, 0.97, 9.9]}}, "fermi_level_below_the_valence_band_top_eV": {"300 K": [-0.11, -0.05, 0.02, 0.14], "600 K": [-0.29, -0.17, -0.05, 0.1], "900 K": [-0.51, -0.34, -0.16, 0.04]}, "conductivity_mass_in_electron_masses": {"300 K": [2.2, 2.2, 2.3, 2.7], "600 K": [2.7, 2.7, 2.7, 3.2], "900 K": [3.5, 3.5, 3.5, 3.8]}, "seebeck_mass_in_electron_masses": {"300 K": [2.2, 2.2, 2.2, 2.9], "600 K": [2.9, 2.9, 3.0, 3.9], "900 K": [3.9, 3.9, 4.0, 4.5]}, "highest_power_factor_over_relaxation_time_1e10_W_per_m_K2_s": {"300 K": 7.1, "600 K": 28, "900 K": 42}, "doping_at_that_power_factor_per_cm3": {"300 K": 1e+21, "600 K": 1e+21, "900 K": 1e+21}, "seebeck_coefficient_at_that_power_factor_microvolt_per_K": {"300 K": 83, "600 K": 176, "900 K": 239}, "with_a_coefficient_of_at_least_100_microvolt_per_K": {"highest_power_factor_over_relaxation_time_1e10_W_per_m_K2_s": {"300 K": 6.2}, "doping_at_that_power_factor_per_cm3": {"300 K": 5e+20}, "seebeck_coefficient_at_that_power_factor_microvolt_per_K": {"300 K": 101}}, "gap_of_these_bands_eV": 3.41}, "structure": {"cell": {"a": 5.951, "b": 8.487, "c": 3.001}, "sites": [["Mg", "4e", 0.25, 0.25, 0], ["Pd", "2c", 0.5, 0, 0.5], ["O", "4g", 0.2777, 0, 0], ["O", "4j", 0, 0.2635, 0.5]], "relaxed_in": "r²SCAN", "starting_structure": "a guess, made by putting other elements into another crystal's structure, and relaxing or resizing it with learned potentials"}, "ground_state": {"method": "r²SCAN", "program": "dft", "energy_above_hull_meV_per_atom": 0, "magnetic_order": "none"}, "notes_on_the_results": {"notes": ["HSE06's levels were calculated at every k-point. A rough fit to them, from r²SCAN's bands, served only to choose the first of those k-points.", "The bands have a gap of 3.41 eV, against a gap of 1.99 eV in r²SCAN with spin–orbit coupling.", "Within 0.3 eV of their top, the valence bands have maxima at the zone-boundary point k = (0, 1, 0) (one valley) and at a point near k = (0.5, 0.5, 0.2) (2 valleys, 0.22 eV lower). Here k is in the reciprocal axes of the conventional cell. Valleys with a barrier of under 15 meV between them count as one. Where two bands cross, the interpolation can make the crossing look like a valley.", "The sums count the calculated bands' states within 1.2 eV of the band edges, with BoltzTraP2's limit on the Fermi function's argument (fd._FD_XMAX) set to 60. For the second set, our script finds the mean squared velocity at each energy in bins of 0.005 meV, on up to eight randomly shifted k-meshes.", "BoltzTraP2 interpolated the bands from 243 k-points that symmetry leaves distinct, and misses further points near the edges by about 1 meV. As a check, the sums were repeated with those further points in the interpolation, with other random shifts. That changes the given tables of Seebeck coefficients and conductivities by 1% or less, with a coefficient's size taken as at least 86 μV/K and at most 500.", "The highest power factor is sought among the dopings of 10¹⁷ to 10²¹ per cm³ that give the coefficient the carriers' own sign, and leave the Fermi level within 0.5 eV of the gap. At 300, 600 and 900 K it is still rising at one of those limits. At 300 K its coefficient is under 100 μV/K in size, so the carriers' own conduction of heat would leave a poor thermoelectric."]}, "run_times": {"this_property": ["r²SCAN+SOC single point with band energies, 2 runs (7 atoms, 120 k-points): 8 s (bands at 100 k-points) and 10 s (bands at 142 k-points) on 16 vCPUs (AMD EPYC).", "r²SCAN+SOC single point with band energies, 4 runs (7 atoms, 120 k-points): from 12 s (bands at 13 k-points) to 25 s (bands at 32 k-points) on 4 vCPUs, summing to 69 s.", "Gaussian-process model of a hybrid's correction to the bands, 4 runs: 1 to 2 s each on 4 vCPUs (Intel Xeon), summing to 7 s.", "HSE06+SOC single point with band energies, 3 runs (7 atoms, 90 k-points, light settings): from 18 s (bands at 19 k-points) to 34 s (bands at 24 k-points) on 16 vCPUs (AMD EPYC), summing to 75 s.", "HSE06+SOC single point with band energies, 2 runs (7 atoms, 90 k-points, light settings): 2.6 min (bands at 150 k-points) and 4.8 min (bands at 149 k-points) on 16 vCPUs (Intel Xeon).", "BoltzTraP2, band interpolation and Boltzmann transport, 2 runs (7 atoms, 7 bands): 38 s (279 irreducible k-points) and 40 s (243 irreducible k-points) on 4 vCPUs (Intel Xeon).", "BoltzTraP2, band interpolation and search for valleys (7 atoms, 7 bands, 243 irreducible k-points): 7 s on 4 vCPUs (Intel Xeon).", "Together these used 2.6 vCPU-hours."]}}